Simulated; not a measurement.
{"formula": "Ca8P5", "space_group": "Amm2", "property": "electric field gradients and quadrupole couplings", "method": {"name": "r²SCAN+rVV10", "program": "dft", "known_error": "In our tests on 74 crystals, none a known magnet or with a U, 83 quadrupole couplings lay typically 10% from the measured ones, but small ones can be far off, and in four salts with nearly degenerate d orbitals Fe's Mössbauer splittings were mostly 1.6 to 3 times too large."}, "notes": ["The gradients are for atoms at rest. Vzz is the tensor's principal value of largest size. A coupling is the size of eQVzz/h, for the isotope's tabulated quadrupole moment Q (Stone, IAEA, INDC(NDS)-0833, 2021). A site's number counts its element's sites in the structure's order.", "The gradients are those of the magnetic state, whose order, uneven filling of the orbitals or slight distortion can give a site a gradient or an asymmetry that the structure's symmetry forbids. Where it makes a site's atoms differ, the largest is given. An NQR line leaves out the hyperfine field of that order, which would split it.", "The remaining notes are on the crystal's structure and ground state.", "r²SCAN+rVV10 can give a metal moments that are too large, or that the real one lacks, and can choose the wrong order."], "caution": "Some of these results are doubtful; see the notes after them.", "structure": {"cell": {"a": 4.177, "b": 20.509, "c": 7.666}, "sites": [["Ca", "2a", 0, 0, 0], ["Ca", "2b", 0.5, 0, 0.369], ["Ca", "4d", 0, 0.105, 0.6467], ["Ca", "4d", 0, 0.2292, 0.3806], ["Ca", "4e", 0.5, 0.1492, 0.0545], ["P", "2b", 0.5, 0, 0.7521], ["P", "4d", 0, 0.0947, 0.2626], ["P", "4e", 0.5, 0.2095, 0.6742]], "relaxed_in": "r²SCAN+rVV10", "starting_structure": "a calculated one from the Open Quantum Materials Database"}, "values": {"sites": {"Ca1": {"Vzz_1e21_V_per_m2": -2.67, "asymmetry": 0.14, "Vzz_axis": "along c", "isotope": "43Ca", "quadrupole_coupling_size_MHz": 2.63, "highest_NQR_line_MHz": 0.562}, "Ca2": {"Vzz_1e21_V_per_m2": 1.9, "asymmetry": 0.5, "Vzz_axis": "along c (towards a neighbouring P)", "isotope": "43Ca", "quadrupole_coupling_size_MHz": 1.87, "highest_NQR_line_MHz": 0.391}, "Ca3": {"Vzz_1e21_V_per_m2": 1.43, "asymmetry": 0.07, "Vzz_axis": "at 13° to its shortest bond (to P)", "isotope": "43Ca", "quadrupole_coupling_size_MHz": 1.41, "highest_NQR_line_MHz": 0.302}, "Ca4": {"Vzz_1e21_V_per_m2": 1.88, "asymmetry": 0.25, "Vzz_axis": "at 12° to its shortest bond (to P)", "isotope": "43Ca", "quadrupole_coupling_size_MHz": 1.85, "highest_NQR_line_MHz": 0.394}, "Ca5": {"Vzz_1e21_V_per_m2": 2.63, "asymmetry": 0.31, "Vzz_axis": "at 86° to its shortest bond (to P)", "isotope": "43Ca", "quadrupole_coupling_size_MHz": 2.59, "highest_NQR_line_MHz": 0.55}, "P1": {"Vzz_1e21_V_per_m2": -2.55, "asymmetry": 0.92}, "P2": {"Vzz_1e21_V_per_m2": 2.29, "asymmetry": 0.15}, "P3": {"Vzz_1e21_V_per_m2": 1.95, "asymmetry": 0.31}}}, "ground_state": {"method": "r²SCAN+rVV10", "program": "dft", "energy_above_hull_meV_per_atom": 33, "magnetic_order": "ferromagnetic", "kind_of_order_is_decided_in_this_method": false}, "notes_on_the_results": {"notes": ["At P1, P2 and P3, a coarser mesh of k-points may change the gradient by up to a quarter, or by 0.04 × 10²¹ V/m² where it is small.", "Where the asymmetry is near 1, Vzz's sign and axis say little.", "The remaining notes are on the crystal's structure and ground state.", "The magnetic order is undecided, since no order with opposed spins was tried."]}, "run_times": {"this_property": ["r²SCAN+rVV10 single point with electric field gradients, 2 runs (13 atoms, spin-polarised): 56 s (280 k-points) and 1.7 min (640 k-points) on 16 vCPUs (AMD EPYC)."]}}